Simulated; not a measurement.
{"formula": "HfW3Fe8", "space_group": "P3m1", "property": "electric field gradients and quadrupole couplings", "method": {"name": "r²SCAN", "program": "dft", "known_error": "In our tests on 74 crystals, none a known magnet or with a U, 83 quadrupole couplings lay typically 10% from the measured ones, but small ones can be far off, and in four salts with nearly degenerate d orbitals Fe's Mössbauer splittings were mostly 1.6 to 3 times too large."}, "notes": ["The gradients are for atoms at rest. Vzz is the tensor's principal value of largest size. A coupling is the size of eQVzz/h, for the isotope's tabulated quadrupole moment Q (Stone, IAEA, INDC(NDS)-0833, 2021). A site's number counts its element's sites in the structure's order.", "Spin–orbit coupling is left out, which can move the gradients at and beside Hf and W. In our tests it moved some heavy elements' by next to nothing, and Bi's in Bi₂Se₃ by over half.", "We haven't compared a gradient at W1, W2 and W3 with measurement, so the known error doesn't cover it.", "The gradients are those of the magnetic state, whose order, uneven filling of the orbitals or slight distortion can give a site a gradient or an asymmetry that the structure's symmetry forbids. Where it makes a site's atoms differ, the largest is given. An NQR line leaves out the hyperfine field of that order, which would split it.", "The remaining notes are on the crystal's structure and ground state.", "r²SCAN puts the magnetic metals Cr, Fe and Co too low in energy beside many of their compounds, so one that has been made can seem unstable, most of all where that element is among its competing phases.", "r²SCAN can give a metal moments that are too large, or that the real one lacks, and can choose the wrong order."], "structure": {"cell": {"a": 4.833, "c": 7.883}, "sites": [["Hf", "1a", 0, 0, 0], ["W", "1a", 0, 0, 0.3889], ["W", "1b", "1/3", "2/3", 0.4969], ["W", "1b", "1/3", "2/3", 0.8646], ["Fe", "1c", "2/3", "1/3", 0.4366], ["Fe", "1c", "2/3", "1/3", 0.9352], ["Fe", "3d", 0.4972, 0.5028, 0.1897], ["Fe", "3d", 0.8356, 0.1644, 0.6851]], "relaxed_in": "r²SCAN", "starting_structure": "a calculated one from the Alexandria database"}, "values": {"sites": {"Hf": {"Vzz_1e21_V_per_m2": 0.59, "asymmetry": 0.0, "Vzz_axis": "along c (towards a neighbouring W)", "isotope": "177Hf", "quadrupole_coupling_size_MHz": 48.4, "highest_NQR_line_MHz": 10.4}, "W1": {"Vzz_1e21_V_per_m2": 2.91, "asymmetry": 0.0}, "W2": {"Vzz_1e21_V_per_m2": -3.41, "asymmetry": 0.0}, "W3": {"Vzz_1e21_V_per_m2": -6.18, "asymmetry": 0.0}, "Fe1": {"Vzz_1e21_V_per_m2": -4.86, "asymmetry": 0.0}, "Fe2": {"Vzz_1e21_V_per_m2": -5.59, "asymmetry": 0.0}, "Fe3": {"Vzz_1e21_V_per_m2": -4.05, "asymmetry": 0.41}, "Fe4": {"Vzz_1e21_V_per_m2": -3.53, "asymmetry": 0.18}}}, "ground_state": {"method": "r²SCAN", "program": "dft", "energy_above_hull_meV_per_atom": 136, "magnetic_order": "ferromagnetic"}, "notes_on_the_results": {"notes": ["At W1, W2, W3, Fe1, Fe2, Fe3 and Fe4, a coarser mesh of k-points may change the gradient by up to a quarter, or by 0.04 × 10²¹ V/m² where it is small."]}, "run_times": {"this_property": ["r²SCAN single point with electric field gradients, 2 runs (12 atoms, spin-polarised): 61 s (700 k-points) and 98 s (1,352 k-points) on 16 vCPUs (AMD EPYC)."]}}